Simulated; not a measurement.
{"formula": "Sr2MnPaS6", "space_group": "P2_1/c", "property": "Bader charges", "method": {"name": "r²SCAN, with Bader's analysis of the density", "program": "our DFT code", "known_error": "In our tests on over 100 crystals, our DFT code's and VASP's mean charges of an element differed by 0.01 e in the median, and by about 0.3 e at most, in perchlorates, where our DFT code's match a calculation with all the electrons."}, "notes": ["Sites are numbered by element in the order of the structure's list, and are given only where an element's atoms differ by 0.05 e or more.", "A Bader charge is not an oxidation state: in a salt it's usually smaller, and in an alloy it also counts how the atoms share the space.", "Our own script averages the atoms' charges, and gives any maximum of the density on a bond between two like atoms of a non-metal or metalloid to those atoms.", "Electrons between the atoms, as in an electride, count as an atom's unless the density has a maximum there.", "The values leave out spin–orbit coupling.", "The remaining notes are on the crystal's structure and ground state.", "Few compounds of Pa have been made, so a missing competing phase is likelier than usual.", "r²SCAN can give a metal moments that are too large, or that the real one lacks, and can choose the wrong order."], "caution": "The crystal's structure or ground state is in some doubt; see the notes after the results.", "structure": {"cell": {"a": 6.779, "b": 7.25, "c": 11.756, "beta": 124.81}, "sites": [["Sr", "4e", 0.2249, 0.0803, 0.7488], ["Mn", "2a", 0, 0, 0], ["Pa", "2d", 0.5, 0, 0.5], ["S", "4e", 0.1423, 0.1962, 0.4499], ["S", "4e", 0.2494, 0.6888, 0.4548], ["S", "4e", 0.3296, 0.0182, 0.2354]], "relaxed_in": "r²SCAN", "starting_structure": "a calculated one from the Alexandria database"}, "values": {"mean_charges_e": {"Sr": 1.57, "Mn": 1.38, "Pa": 2.29, "S": -1.13}, "charges_of_unlike_sites_e": {"S1": -1.16, "S2": -1.14, "S3": -1.11}, "mean_basin_volumes_Å3": {"Sr": 18.8, "Mn": 10.3, "Pa": 18.5, "S": 28.5}}, "ground_state": {"method": "r²SCAN", "program": "our DFT code", "energy_above_hull_meV_per_atom": 13, "magnetic_order": "ferromagnetic", "kind_of_order_is_decided_in_this_method": false}, "notes_on_the_results": {"notes": ["The remaining notes are on the crystal's structure and ground state.", "The magnetic order is undecided, since the lowest states are too close to rank with confidence.", "The ground state's bands, in r²SCAN, touch or overlap only slightly, and that functional can close a real gap."]}, "run_times": {"this_property": ["Our DFT code, r²SCAN single point with Bader charges (20 atoms, 192 k-points, spin-polarised): 2.0 min on 16 vCPUs (Intel Xeon)."]}}